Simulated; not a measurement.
{"formula": "AgAuF5", "space_group": "P-1", "property": "effective masses", "method": {"name": "r²SCAN without spin–orbit coupling or phonons, as the bare bands' conductivity masses, averaged over each edge's carriers at 300 K", "program": "The DFT code and BoltzTraP2 26.3.1", "known_error": "We have no test on magnets, whose masses depend strongly on the functional."}, "notes": ["A carrier's mass is the harmonic mean over directions.", "The distance to the next band is the least at one k-point, among the states within 0.1 eV of the edge.", "Spin–orbit coupling on its heavy atoms can change the masses markedly.", "The moments are held in their order, which a real crystal may have lost at 300 K. Another order, even of nearly the same energy, can halve or double a heavy mass.", "Values are capped at 50 mₑ. A heavier mass is only rough, and the interpolation's noise can make it far too light.", "The remaining notes are on the crystal's structure and ground state.", "The ground state leaves out spin–orbit coupling, which may narrow its gap.", "r²SCAN can choose the wrong magnetic order, or give one to a crystal that really has none."], "caution": "Some of these results are doubtful; see the notes after them.", "values": {"electron_mass_mₑ": 1.0, "electron_masses_by_direction_mₑ": {"along a": 0.36, "at 2° from [01−1]": 8.7, "at 20° from [111]": "over 50"}, "electron_density_of_states_mass_mₑ": 6.1, "effective_density_of_conduction_states_at_300_K_per_cm3": 3.8e+20, "distance_to_the_next_conduction_band_of_its_spin_eV": 1.6, "hole_mass_mₑ": 1.3, "hole_masses_by_direction_mₑ": {"along a": 0.54, "at 13° from the normal to the ab plane": 3.8, "at 20° from the normal to the ac plane": 5.3}, "hole_density_of_states_mass_mₑ": 3.9, "effective_density_of_valence_states_at_300_K_per_cm3": 1.9e+20, "distance_to_the_next_valence_band_of_its_spin_eV": 0.01}, "structure": {"cell": {"a": 4.031, "b": 4.741, "c": 5.992, "alpha": 92.99, "beta": 100.6, "gamma": 106.64}, "sites": [["Ag", "1a", 0, 0, 0], ["Au", "1g", 0, 0.5, 0.5], ["F", "1d", 0.5, 0, 0], ["F", "2i", 0.1264, 0.4066, 0.8082], ["F", "2i", 0.214, 0.2234, 0.3798]], "relaxed_in": "r²SCAN", "starting_structure": "a calculated one, made by putting other elements into a structure from the Materials Project or the Crystallography Open Database and relaxing it with the learned potential PET-OMat"}, "ground_state": {"method": "r²SCAN", "program": "dft", "energy_above_hull_meV_per_atom": 0, "magnetic_order": "antiferromagnetic"}, "notes_on_the_results": {"notes": ["Electrons: 0.36 mₑ along a, 8.66 at 2° from [01−1] and 110 at 20° from [111], with a harmonic mean of 1.02. Their density-of-states mass, with all bands and valleys, is 6.11 mₑ. At the edge's own wavevector, the next band of its spin lies 1.80 eV higher. Among the states within 0.1 eV of the edge, that vertical distance falls to about 1.60 eV.", "HSE06 puts a band edge in another valley, so the masses may differ from these.", "The gap of these bands, 0.70 eV, is well under HSE06's, 2.48, so their edges may be other states than the real ones, or have other shapes.", "The magnetic cell is twice as large as the crystal's primitive cell. That folds the bands, so the next band can be the same one, brought from another wavevector.", "A check of the slopes at some points suggests that the interpolation makes the holes about 11% too heavy.", "The remaining notes are on the crystal's structure and ground state.", "Without a U, the gap in r²SCAN of a compound with moments on an open d shell can be several times too narrow."]}, "run_times": {"this_property": ["r²SCAN single point with band energies, 6 runs (14 atoms, 432 k-points, spin-polarised): from 28 s (bands at 1 k-point) to 68 s (bands at 296 k-points) on 16 vCPUs (AMD EPYC), summing to 4.9 min.", "BoltzTraP2, band interpolation and Boltzmann transport (14 atoms, 8 bands, 680 irreducible k-points): 12 s on 4 vCPUs (Intel Xeon).", "Together these used 79 vCPU-minutes."]}}